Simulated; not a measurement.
{"formula": "AgAu6Zn3", "space_group": "P2_1/m", "property": "Mössbauer parameters", "of": {"nucleus": "197Au"}, "method": {"name": "r²SCAN", "program": "dft", "known_error": "Those of linear gold(I) were 11 to 38% too small, and those of square-planar gold(III) up to 1.9 mm/s off, most of all where the measured one is near zero."}, "notes": ["Spin–orbit coupling is left out, which can move the gradients at and beside Au. In our tests it moved some heavy elements' by next to nothing, and Bi's in Bi₂Se₃ by over half."], "caution": "Some of these results are doubtful; see the notes after them.", "structure": {"cell": {"a": 8.493, "b": 4.228, "c": 9.166, "beta": 95.5}, "sites": [["Ag", "2e", 0.053, 0.25, 0.4049], ["Au", "2e", 0.1674, 0.25, 0.7181], ["Au", "2e", 0.3758, 0.25, 0.3084], ["Au", "2e", 0.5287, 0.25, 0.8996], ["Au", "2e", 0.7293, 0.25, 0.4823], ["Au", "2e", 0.8411, 0.25, 0.7901], ["Au", "2e", 0.9391, 0.25, 0.094], ["Zn", "2e", 0.245, 0.25, 0.0219], ["Zn", "2e", 0.4484, 0.25, 0.6033], ["Zn", "2e", 0.6538, 0.25, 0.1889]], "relaxed_in": "r²SCAN", "starting_structure": "a calculated one from the Alexandria database"}, "values": {"sites": {"Au1": {"isomer_shift_mm_per_s": null, "quadrupole_splitting_mm_per_s": 0.66, "Vzz_1e21_V_per_m2": 6.2, "asymmetry": 0.02, "Vzz_axis": "at 53° to its shortest bond (to Zn)"}, "Au2": {"isomer_shift_mm_per_s": null, "quadrupole_splitting_mm_per_s": -0.45, "Vzz_1e21_V_per_m2": -4.19, "asymmetry": 0.25, "Vzz_axis": "along b"}, "Au3": {"isomer_shift_mm_per_s": null, "quadrupole_splitting_mm_per_s": 1.03, "Vzz_1e21_V_per_m2": 9.61, "asymmetry": 0.2, "Vzz_axis": "at 52° to its shortest bond (to Zn)"}, "Au4": {"isomer_shift_mm_per_s": null, "quadrupole_splitting_mm_per_s": 0.32, "Vzz_1e21_V_per_m2": 2.89, "asymmetry": 0.43, "Vzz_axis": "at 56° to its shortest bond (to Zn)"}, "Au5": {"isomer_shift_mm_per_s": null, "quadrupole_splitting_mm_per_s": -0.44, "Vzz_1e21_V_per_m2": -4.07, "asymmetry": 0.28, "Vzz_axis": "at 25° to its shortest bond (to Au)"}, "Au6": {"isomer_shift_mm_per_s": null, "quadrupole_splitting_mm_per_s": 0.64, "Vzz_1e21_V_per_m2": 5.85, "asymmetry": 0.48, "Vzz_axis": "at 25° to its shortest bond (to Zn)"}}}, "ground_state": {"method": "r²SCAN", "program": "dft", "energy_above_hull_meV_per_atom": 9, "magnetic_order": "none"}, "notes_on_the_results": {"notes": ["The parameters are for atoms at rest. Velocities are for the γ ray of 77.3 keV. The splitting has the sign of eQVzz, for the ground level's tabulated quadrupole moment Q of +547 mb (Stone, IAEA, INDC(NDS)-0833, 2021). A site's number counts its element's sites in the structure's order.", "At Au1 the isomer shift comes out as +1.06 mm/s.", "At Au1, a coarser mesh of k-points changes the quadrupole splitting by 0.06 mm/s.", "At Au2 the isomer shift comes out as +1.38 mm/s.", "At Au2, a coarser mesh of k-points changes the quadrupole splitting by 0.04 mm/s.", "At Au3 the isomer shift comes out as +1.51 mm/s.", "At Au4 the isomer shift comes out as +1.25 mm/s.", "At Au5 the isomer shift comes out as −0.08 mm/s.", "At Au5, a coarser mesh of k-points changes the quadrupole splitting by 0.03 mm/s.", "At Au6 the isomer shift comes out as +0.84 mm/s.", "At Au6, a coarser mesh of k-points changes the quadrupole splitting by 0.04 mm/s.", "By Löwdin's projections in the DFT code, Au1's d orbitals hold 9.78 electrons, and dxy + dx²−y² − (dxz + dyz)/2 − dz² is −0.01, with z along the axis of Vzz; Au3's d orbitals hold 9.78 electrons, and dxy + dx²−y² − (dxz + dyz)/2 − dz² is −0.01, with z along the axis of Vzz; Au6's d orbitals hold 9.78 electrons, and dxy + dx²−y² − (dxz + dyz)/2 − dz² is +0.01, with z along the axis of Vzz. These counts move charge from anions to cations, so they compare only between sites with like neighbours, and to about 0.03 electron. A positive imbalance makes Vzz more positive, but uneven p orbitals, which aren't counted, often outweigh it.", "The isomer shift is against a source in Pt, from the density at the nucleus by a straight line that is fitted to the measured shifts of 12 sites. It misses those by nearly a fifth of their range, so the shift isn't given as a value."]}, "run_times": {"this_property": ["r²SCAN single point with electric field gradients (20 atoms, 560 k-points): 98 s on 16 vCPUs (Intel Xeon).", "r²SCAN single point with electric field gradients on a coarser k-mesh as a check (20 atoms, 300 k-points): 71 s on 16 vCPUs (Intel Xeon).", "r²SCAN single point (20 atoms, 300 k-points): 48 s on 16 vCPUs (Intel Xeon).", "Together these used 58 vCPU-minutes."]}}